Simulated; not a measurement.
{"formula": "BaSi4O9", "space_group": "P321", "property": "point defect", "of": {"defect": "Ba vacancy"}, "method": {"name": "r²SCAN supercell at one k-point, searched from several starting structures in PBEsol, corrected for its size, and set against HSE06's band edges", "program": "VASP 6.6.1, with our DFT code for the band edges and the permittivity, and pydefect 0.10.1 for the correction", "known_error": "This sort of defect wasn't checked systematically, but donors' levels deeper than 0.1 eV were 0.4 eV from measured ones on average, and anion vacancies' 0.6 eV, and localised holes were up to 0.8 eV too deep; formation energies were 0.5 eV off for Schottky and Frenkel pairs, nearly all in halides, and a like calculation of neutral oxygen vacancies was 0.8 eV off."}, "notes": ["Charges from +2 to −2 were calculated, in a supercell of 126 atoms whose images lie 11.3 Å apart. There, at one mean-value k-point, away from Γ, VASP relaxed 45 defect structures with PBEsol, and then, with r²SCAN, the best at each charge that the defect held. A relaxation stops, often at its first step in the second functional, once it is predicted to gain under 4 meV more in the first or 8 meV in the second, and that gain is counted. One that runs out of steps may have up to 50 meV left. The size correction (after Kumagai and Oba) uses a static permittivity of 8.3 to 9.2 by axis.", "The remaining notes are on the crystal's structure and ground state.", "The measured crystal that matches it was made under high pressure, and may be only metastable at normal pressure.", "A real form can lie above another if it is made at high pressure or temperature. DFT can also misrank two forms, as r²SCAN puts rutile above anatase, and hcp Co above bcc.", "The gap in r²SCAN is typically 20 to 30% too narrow, by our tests."], "caution": "Some of these results are doubtful; see the notes after them.", "values": {"host_band_gap_eV": 6.45, "stable_charges": [2, -1, -2], "further_charges_may_be_stable": true, "transition_levels": [{"charges": "+2/-1", "above_valence_band_eV": 0.4, "below_conduction_band_eV": 6.05}, {"charges": "-1/-2", "above_valence_band_eV": 2.02, "below_conduction_band_eV": 4.43, "kind": "hole localised at the defect"}], "formation_energy_with_fermi_level_at_valence_band_top_eV": {"+2": 4.58, "0": 5.41, "-1": 5.79, "-2": 7.81}, "formation_energy_with_fermi_level_in_mid_gap_eV": 1.36, "growth_for_these_energies": {"favours_the_defect": "most", "chemical_potentials_from_elements_at_0_K_eV": {"Ba": -6.17}, "in_equilibrium_with": ["the phases into which the crystal would decompose, in its place", "O₂ gas at 1000 K and 1 bar", "solid SiO₂ from the Materials Project", "solid BaSi₂O₅ from the Materials Project"]}, "opposite_growth": {"chemical_potentials_from_elements_at_0_K_eV": {"Ba": -2.74}, "in_equilibrium_with": ["the phases into which the crystal would decompose, in its place", "elemental Si", "solid SiO₂ from the Materials Project", "solid BaSi₂O₅ from the Materials Project"], "adds_to_formation_energy_eV": 3.43}, "unpaired_electrons": {"+2": 0, "-1": 1, "-2": 0}, "capture_of_a_carrier": {"charge_before": -1, "captures": "electron", "zero_phonon_line_eV": 4.43, "relaxation_energy_eV": 1.58, "mean_phonon_energy_meV": 84, "huang_rhys_factor": 18.9, "classical_barrier_to_nonradiative_capture_eV": 1.28, "emission_peak_if_radiative_eV": 2.85, "emission_width_at_300_K_eV": 0.89}}, "structure": {"cell": {"a": 11.266, "c": 4.487}, "sites": [["Ba", "3e", 0.3343, 0, 0], ["Si", "1a", 0, 0, 0], ["Si", "2d", "1/3", "2/3", 0.9032], ["Si", "3f", 0.8188, 0, 0.5], ["Si", "6g", 0.1477, 0.6649, 0.4125], ["O", "3f", 0.5289, 0, 0.5], ["O", "6g", 0.0713, 0.1491, 0.7657], ["O", "6g", 0.1114, 0.7863, 0.33], ["O", "6g", 0.186, 0.6018, 0.1308], ["O", "6g", 0.2586, 0.7406, 0.6759]], "relaxed_in": "r²SCAN", "starting_structure": "a measured one from the Crystallography Open Database"}, "ground_state": {"method": "r²SCAN", "program": "our DFT code", "energy_above_hull_meV_per_atom": 30, "magnetic_order": "none"}, "notes_on_the_results": {"notes": ["Aligned by the mean electrostatic potential, HSE06's valence-band top lies 0.86 eV below r²SCAN's, and its conduction-band bottom 0.31 eV above r²SCAN's, whose gap is 5.29 eV with the supercell's settings. Unless it is said below, a deep level stays put while those edges move, so its depth changes by that edge's shift.", "The level (+2/−1) is where those two charges cross, but the charge +1 may be stable between them, since its electron might trap itself in so polar a crystal, and no distortion that would trap it was calculated. Whatever that state's energy, the charges +2 and 0 cross 0.41 eV above the valence-band top and 6.04 eV below the conduction-band bottom. At the level (−1/−2) the hole is localised on a single O (one with 2 Si neighbours). Its energy is taken from the orbital that it empties, in the distorted cell with that orbital filled, since r²SCAN would spread it out, and moves with the valence-band top from r²SCAN to HSE06.", "At a charge of −2, its 10 nearest O (at first 2.74 to 3.14 Å away) move about 0.05 Å outwards. At a charge of +2, one O atom nearby moves 1.1 Å, and then has 1 O at 1.47 Å and 1 Si at 1.67 Å, while 4 other O atoms move 0.6 to 0.9 Å, and 4 atoms have between them formed 2 O–O bonds of 1.47 to 1.50 Å. At a charge of −1 the defect has the localised hole. 78% of its orbital is on one O, with 9% on another O nearby. The first O's 2 bonds to Si, of 1.60 to 1.75 Å, lengthen by between 0.09 and 0.22 Å.", "At a charge of 0 it or the atoms near it can rearrange, but the best such structure that was found misses being stable by 0.03 eV where it comes nearest: its 10 nearest O (at first 2.74 to 3.14 Å away) move about 0.05 Å outwards, and two O have formed a bond of 1.51 Å.", "These energies put the crystal 30 meV per atom above its competing phases of other formulas, which is within the functional's error, so it is taken as level with them, which narrows the chemical potentials' range or fixes them.", "At a charge of −1 the defect can capture an electron from the conduction-band bottom, which frees 4.43 eV. The atoms then move, by 2.3 amu^½ Å in mass-weighted distance, and give 1.58 eV to phonons, so the emission peaks at 2.85 eV. Of that relaxation, 0.36 eV is the correction for the cell's size, mostly for the ions' polarisation beyond it. The motion and its forces are only those within the cell. By the forces that set off that motion, the phonons' mean energy is 84 meV, and so the Huang–Rhys factor is 19. That makes the band 0.86 eV wide at half its height in the cold, and 0.89 eV at 300 K. The two states' parabolas cross 1.3 eV up, which is the classical barrier to capture without light. Any error in HSE06's gap passes into these energies. Stiff modes rule the phonons' mean energy, so the Huang–Rhys factor is a lower bound. In our tests in GaN, this method's emission peaks were 0.15 to 0.9 eV too low.", "At a charge of +2 and +1 at least one starting structure didn't settle, or rearranged the whole cell, and is left out. At a charge of 0 or above, the vacancy's holes can bond the anions around it in many ways. So further starting structures brought those anions together, or moved one towards the empty site. The most promising new structures, if any, were also relaxed in r²SCAN, and count where it finds them clearly lower. A still lower one isn't ruled out.", "These further numbers aren't settled. A state at a charge of +1 isn't counted, since this method can't put a further, loosely held hole on the same footing as the trapped first one. If it is counted, then by r²SCAN's own states, at +2, +1, 0, −1 and −2, without the trapped one, the metastable (+2/+1) lies 0.79 eV above the valence-band top. A carrier in a wide orbital is counted from its band edge there, and moves with it from r²SCAN to HSE06. The energy of so spread a hole depends on the cell. At its one k-point, the perfect crystal's highest filled level lies 0.09 eV below the valence-band top.", "By this method a hole also traps itself in the perfect crystal, by 0.83 eV, so no more than the rest of its depth binds it to the defect.", "O₂ is taken as no richer than at 1000 K and 1 bar, and all else is at 0 K. With the Fermi level less than 2.55 eV below the conduction-band bottom its energy is below zero, so it would form until it had pushed the Fermi level back.", "Only the nearest neighbours are listed, so longer bonds may be left out. HSE06 often makes so wide a gap too narrow, by a few tenths of an eV or, in the widest, by over 2 eV, so levels may lie further from one edge or both than is given, and one just inside the true gap may be missed. The edges' error also passes into the formation energies of charged states, and of those with a shallow or localised carrier.", "The remaining notes are on the crystal's structure and ground state.", "The crystal's relaxation began in space group P3 with 42 atoms in the primitive cell, and ended within 0.03 Å of the higher symmetry of space group P321.", "Another structure of this formula, one from the Materials Project in space group P-6c2, lies 21 meV per atom below the crystal."]}, "run_times": {"this_property": ["Our DFT code, r²SCAN single point (42 atoms, 20 k-points): 67 s on 4 vCPUs (AMD EPYC 7R43).", "Our DFT code, HSE06 single point with band energies (42 atoms, 20 k-points, bands at 1 k-point): 3.0 min on 16 vCPUs (AMD EPYC).", "Our DFT code, r²SCAN single point with band energies (42 atoms, 45 k-points, bands at 4 k-points): 14 s on 16 vCPUs (AMD EPYC).", "Our DFT code, r²SCAN DFPT Γ-point phonons, permittivity and Born charges with their ground state (42 atoms, 20 k-points, further k-points of its own for the field's response): 2.5 min on 16 vCPUs (AMD EPYC).", "pydefect, finite-size charge corrections, 42 runs: 2 to 4 s each on 4 vCPUs, summing to 2.0 min.", "Its runs, timed or not, include those on the perfect crystal, and any on an element, but not those behind its hull of competing phases."]}}